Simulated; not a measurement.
{"formula": "C6H4CdN4S2", "space_group": "P2_1/m", "property": "orbital make-up of the electronic states", "method": {"name": "r²SCAN+rVV10, with Löwdin's projections of the states", "program": "our DFT code", "known_error": "In our tests on 61 crystals, our DFT code and VASP agreed within 0.05 eV on a centre and 1 point on a share nine times in ten, but another choice of orbitals often changes a share by 10 to 60% of itself, and typically moves a centre by 0.1 eV, or by 0.3 for an early metal's d and 0.7 for a metal's p."}, "notes": ["Our DFT code projects the states on free atoms' orbitals, made orthogonal by Löwdin's method, and our own script averages over energy, so counts and shares are approximate.", "A shell's centre is the mean energy of the middle 80% of its filled states, over all its element's atoms, and its marks are the means around their 10% and 90% points. Its count includes its share of the bonds, so a formally empty shell has one too.", "What a shell has below the lowest energy that is counted, as in the 2s bands of N, O and F, is left out, so its count can be short.", "In our tests against measurement (in arXiv:1505.05245 and arXiv:2007.11150), r²SCAN put the d states of Zn and Cd 1.6 to 3.2 eV too high.", "Energies are from the valence-band top, and states are counted down to −12 eV, or −17 for Cd 4d. A shell may have gaps between its marks, so its centre is a mean and needn't be a level. Weight in a distant band can pull a mark far out, and the centre too.", "The shares of the highest filled and the lowest empty state are means over any states that are degenerate with them. Those within 0.3 eV can differ, since a flatter band nearby can outweigh that state.", "The rest of the states lies in shells that aren't named, such as most elements' outer s, or in no orbital, as between the atoms. Most metals' empty p shells aren't projected on, so their neighbours' counts and shares take in part of that weight.", "The remaining notes are on the crystal's structure and ground state.", "The gap in r²SCAN+rVV10 is typically 20 to 30% too narrow, by our tests."], "values": {"filled_shells": {"Cd 4d": {"electrons_per_atom": 10.0, "centre_eV": -7.14, "lower_mark_eV": -7.9, "upper_mark_eV": -5.5}, "C 2p": {"electrons_per_atom": 2.3, "centre_eV": -4.96, "lower_mark_eV": -8.4, "upper_mark_eV": -2.4}, "N 2p": {"electrons_per_atom": 3.5, "centre_eV": -3.83, "lower_mark_eV": -7.3, "upper_mark_eV": -0.8}, "H 1s": {"electrons_per_atom": 0.6, "centre_eV": -6.25, "lower_mark_eV": -8.9, "upper_mark_eV": -3.3}, "S 3p": {"electrons_per_atom": 4.3, "centre_eV": -2.13, "lower_mark_eV": -6.1, "upper_mark_eV": -0.2}}, "shares_within_0.3_eV_of_the_valence_band_top_percent": {"S 3p": 69, "N 2p": 26, "Cd 4d": 2, "C 2p": 1, "the rest": 2}, "shares_within_0.3_eV_of_the_conduction_band_bottom_percent": {"C 2p": 61, "N 2p": 32, "S 3p": 2, "the rest": 5}, "shares_of_the_highest_filled_state_percent": {"S 3p": 69, "N 2p": 27, "Cd 4d": 2, "C 2p": 1, "the rest": 2}, "shares_of_the_lowest_empty_state_percent": {"C 2p": 62, "N 2p": 31, "S 3p": 1, "the rest": 6}}, "structure": {"cell": {"a": 5.562, "b": 12.391, "c": 6.89, "beta": 104.61}, "sites": [["Cd", "2a", 0, 0, 0], ["C", "2e", 0.1017, 0.25, 0.1157], ["C", "2e", 0.5405, 0.25, 0.3883], ["C", "4f", 0.4214, 0.1548, 0.315], ["C", "4f", 0.4382, 0.0963, 0.8096], ["N", "4f", 0.2019, 0.1548, 0.1788], ["N", "4f", 0.3515, 0.6007, 0.1022], ["H", "2e", 0.718, 0.25, 0.4985], ["H", "2e", 0.9246, 0.25, 0.0045], ["H", "4f", 0.5026, 0.0769, 0.3641], ["S", "4f", 0.1488, 0.0874, 0.6842]], "relaxed_in": "r²SCAN+rVV10", "starting_structure": "a measured one from the Crystallography Open Database"}, "ground_state": {"method": "r²SCAN+rVV10", "program": "our DFT code", "energy_above_hull_meV_per_atom": 255, "magnetic_order": "none"}, "notes_on_the_results": {"notes": ["The remaining notes are on the crystal's structure and ground state.", "Its volume ends 5% smaller than in the measured structure from which it began. The calculation leaves out thermal and zero-point expansion."]}, "run_times": {"this_property": ["Our DFT code, r²SCAN+rVV10 single point with density of states (34 atoms, 60 k-points, 495-point k-mesh for the density of states): 44 s on 16 vCPUs (AMD EPYC)."]}}